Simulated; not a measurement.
{"formula": "CsTlAl2Cl8", "space_group": "R-3", "property": "electric field gradients and quadrupole couplings", "method": {"name": "r²SCAN+rVV10", "program": "dft", "known_error": "In our tests on 74 crystals, 83 quadrupole couplings of various elements lay typically 10% from the measured ones, and within 25% four times in five, though small ones can be far off."}, "notes": ["The gradients are for atoms at rest. Vzz is the tensor's principal value of largest size. A coupling is the size of eQVzz/h, for the isotope's tabulated quadrupole moment Q (Stone, IAEA, INDC(NDS)-0833, 2021). A site's number counts its element's sites in the structure's order.", "Spin–orbit coupling is left out, which can move the gradients at and beside Tl. In our tests it moved some heavy elements' by next to nothing, and Bi's in Bi₂Se₃ by over half.", "We haven't compared a gradient at Tl with measurement, so the known error doesn't cover it.", "The remaining notes are on the crystal's structure and ground state.", "Without spin–orbit coupling, the gap in r²SCAN+rVV10 of a halide of Tl or Pb is typically about 10% too narrow.", "With spin–orbit coupling a gap in r²SCAN+rVV10 is usually too narrow, so it needn't be nearer the real one than the gap without."], "values": {"sites": {"Cs": {"Vzz_1e21_V_per_m2": -4.7, "asymmetry": 0.0, "isotope": "133Cs", "quadrupole_coupling_size_MHz": 0.39, "highest_NQR_line_MHz": 0.084}, "Tl": {"Vzz_1e21_V_per_m2": 0.86, "asymmetry": 0.0}, "Al": {"Vzz_1e21_V_per_m2": -0.142, "asymmetry": 0.0, "isotope": "27Al", "quadrupole_coupling_size_MHz": 0.503, "highest_NQR_line_MHz": 0.151}, "Cl1": {"Vzz_1e21_V_per_m2": 11.2, "asymmetry": 0.0, "Vzz_axis": "along c (towards a neighbouring Al)", "isotope": "35Cl", "quadrupole_coupling_size_MHz": 22.2, "highest_NQR_line_MHz": 11.1}, "Cl2": {"Vzz_1e21_V_per_m2": 10.9, "asymmetry": 0.25, "Vzz_axis": "towards a neighbouring Al", "isotope": "35Cl", "quadrupole_coupling_size_MHz": 21.6, "highest_NQR_line_MHz": 10.9}}}, "structure": {"cell": {"a": 6.704, "c": 27.842}, "sites": [["Cs", "3a", 0, 0, 0], ["Tl", "3b", 0, 0, 0.5], ["Al", "6c", 0, 0, 0.2561], ["Cl", "6c", 0, 0, 0.3331], ["Cl", "18f", 0.0046, 0.4031, 0.4365]], "relaxed_in": "r²SCAN+rVV10", "starting_structure": "a calculated one from the Alexandria database"}, "ground_state": {"method": "r²SCAN+rVV10", "program": "dft", "energy_above_hull_meV_per_atom": 10, "magnetic_order": "none"}, "notes_on_the_results": {"notes": ["By Löwdin's projections, Cl1's p orbital along the axis of Vzz holds 1.70 electrons, and the two across it 1.88 each on average; Cl2's p orbital along the axis of Vzz holds 1.69 electrons, and the two across it 1.88 each on average. These counts move charge from anions to cations, so they compare only between sites with like neighbours, and to about 0.03 electron. In our tests an imbalance of under 0.2 electron followed the gradient poorly."]}, "run_times": {"this_property": ["r²SCAN+rVV10 single point with electric field gradients (12 atoms, 108 k-points): 38 s on 4 vCPUs (Intel Xeon).", "r²SCAN+rVV10 single point (12 atoms, 108 k-points): 46 s on 4 vCPUs (Intel Xeon).", "Together these used 5.6 vCPU-minutes."]}}